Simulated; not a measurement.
{"formula": "Ca3Ge2As4", "space_group": "P2_1/c", "property": "self-trapping of a carrier as a small polaron", "of": {"carrier": "hole"}, "method": {"name": "r²SCAN supercell at one k-point, searched from several distortions in PBEsol, with the carrier's self-interaction avoided by taking its energy from an orbital of the distorted, neutral cell and its forces from a run with a twentieth of it", "program": "VASP 6.6.1, with our DFT code for the permittivities", "known_error": "In 34 cases in oxides and halides, of which only three were free holes, it agreed with measurement on whether a carrier traps itself."}, "notes": ["A starting distortion around a single atom was calculated for As, and for no other element. A lower state may have been missed, since the starting structures covered three of the four sites of As.", "Only a few of the crystal's bonds and sites were distorted, so a trap elsewhere isn't ruled out."], "values": {"trapping_energy_eV": 0.0}, "structure": {"cell": {"a": 7.311, "b": 17.932, "c": 7.271, "beta": 111.66}, "sites": [["Ca", "4e", 0.2176, 0.1833, 0.0127], ["Ca", "4e", 0.2556, 0.0583, 0.5115], ["Ca", "4e", 0.2627, 0.5616, 0.5022], ["Ge", "4e", 0.2096, 0.6271, 0.0311], ["Ge", "4e", 0.3185, 0.7409, 0.9205], ["As", "4e", 0.0027, 0.5595, 0.7453], ["As", "4e", 0.03, 0.6862, 0.2238], ["As", "4e", 0.4857, 0.1954, 0.7684], ["As", "4e", 0.4946, 0.0659, 0.2526]], "relaxed_in": "r²SCAN", "starting_structure": "a measured one from the Crystallography Open Database"}, "ground_state": {"method": "r²SCAN", "program": "our DFT code", "energy_above_hull_meV_per_atom": 0, "magnetic_order": "none"}, "notes_on_the_results": {"notes": ["The supercell has 108 atoms, and its images lie 12.1 Å apart. In that cell, at one mean-value k-point, away from Γ, VASP relaxed five starting distortions with PBEsol, in which none bound the hole, and then the likeliest of them with r²SCAN. In r²SCAN, at that k-point, the undistorted cell's highest filled orbital is 75% on As, 15% on Ge and 10% on Ca, counting only what lies within spheres about the atoms.", "No self-trapped hole was found. From the likeliest starting structure it spread too far to count as localised in both functionals, even when the forces that it exerts on the atoms were artificially increased. So the trapping energy is given as 0. A large polaron, wider than the cell, isn't ruled out.", "The remaining notes are on the crystal's structure and ground state.", "At its size, the gap in r²SCAN is typically 20 to 40% too narrow, by our tests, and can be under half the real one."]}, "run_times": {"this_property": ["Our DFT code, r²SCAN single point (36 atoms, 12 k-points): 30 s on 4 vCPUs (AMD EPYC).", "Our DFT code, r²SCAN DFPT Γ-point phonons, permittivity and Born charges with their ground state (36 atoms, 24 k-points, 50-point k-mesh for the density and further k-points of its own for the field's response): 17 min on 16 vCPUs (Intel Xeon).", "pydefect, finite-size charge corrections, 2 runs: 3 s each on 4 vCPUs (Intel Xeon)."]}}